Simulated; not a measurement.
{"series": "water at one passivated site (at H162, a dangling bond on Si, backed by two C and one N) in a stack of nitrided SiO₂ on 4H-SiC(11-20), by the passivant", "what_changes": "the passivant", "about": "These values are gathered from the members' own records, and the series may have further members that aren't given here. A pair of members is compared in the methods that have both. The methods disagree on it if two put it in opposite orders, each by more than any stated margin, and it's otherwise too close to tell if one is within that margin. Signs are counted likewise. A percentage is null where the mean size is within the margin. Agreement between methods doesn't show that they're right.", "quantities": [{"quantity": "the barrier from the start, in eV", "methods_and_checks": [{"for": ["F"], "about": "Plane-wave PAW DFT, with waves that fade out about a cutoff of 510 eV and end at 561, the one k-point (¼, ¼, ¼) and 0.01 eV of Gaussian smearing. A learned potential proposed each route, and r²SCAN and HSE06 each relaxed its ends and its elastic band, unless a member's note says otherwise. The other hybrids are single points on HSE06's path, and the other functionals on r²SCAN's. Each member has its own lowest route, so the partner atoms can differ, as well as what the series changes. A route has a start and an end. Each is this route's own local minimum, with the reactants or the products side by side, and their lowest form can lie well under it. A site alone was relaxed once from the clean stack's structure, with no search for lower forms. Against 10 measured activation energies of H₂'s reaction with dangling bonds and of the H's loss, with zero-point terms, HSE06 was 0.35 eV off on average (16% of their size). That missed our marks, but beat predicting no change between like cases. The others' mean misses were: HISS 0.36 eV (17%), r²SCAN 0.39 eV (18%). At the Si and Ge of a channel, its barriers counted from H₂ in the gas were on average 0.33 eV too low (21%), and its energies to free an H atom 0.48 eV too high (18%). Some of the measured barriers count from H₂ dissolved in the oxide, which could move that first error by 0.1 eV (6%) either way. Those are all in Si, SiGe, SiC or SiO₂, and no other material's, passivant's or step's energy was checked."}, {"for": ["H"], "about": "Plane-wave PAW DFT, with waves that fade out about a cutoff of 510 eV and end at 561, the one k-point (¼, ¼, ¼) and 0.01 eV of Gaussian smearing. A learned potential proposed each route, and r²SCAN and HSE06 each relaxed its ends and its elastic band, unless a member's note says otherwise. The other hybrids are single points on HSE06's path, and the other functionals on r²SCAN's. Each member has its own lowest route, so the partner atoms can differ, as well as what the series changes. A route has a start and an end. Each is this route's own local minimum, with the reactants or the products side by side, and their lowest form can lie well under it. Against 10 measured activation energies of H₂'s reaction with dangling bonds and of the H's loss, with zero-point terms, HSE06 was 0.35 eV off on average (16% of their size). That missed our marks, but beat predicting no change between like cases. The others' mean misses were: HISS 0.36 eV (17%), r²SCAN 0.39 eV (18%). At the Si and Ge of a channel, its barriers counted from H₂ in the gas were on average 0.33 eV too low (21%), and its energies to free an H atom 0.48 eV too high (18%). Some of the measured barriers count from H₂ dissolved in the oxide, which could move that first error by 0.1 eV (6%) either way. Those are all in Si, SiGe, SiC or SiO₂, and no other material's, passivant's or step's energy was checked."}], "members": [{"member": "F", "note": "In HSE06 and r²SCAN the program warned that an end may lie above its minimum, which would make the barrier from it too low. In HSE06 the path passes a well of at least 0.21 eV, so it is more than one step, and only one of its tops was climbed. In HSE06 the path dips at least 0.06 eV under its start on that side of the top, so the barrier from that dip is higher. In r²SCAN another route's start, with the reactants placed otherwise, lies 0.08 eV under this one's, so the barrier from there is that much higher.", "HSE06": 1.16, "HISS": 1.24, "r²SCAN": 1.15, "r²SCAN+rVV10": 1.12, "RPBE": 1.11}, {"member": "H", "HSE06": 1.1, "HISS": 1.28, "r²SCAN": 1.07, "r²SCAN+rVV10": 1.04, "RPBE": 0.92}], "agreement": {"margin": 0.05, "all methods": {"on_each_member's_sign": {"agree": 2, "disagree": 0}, "on_each_pair's_order": {"agree": 0, "disagree": 0, "too_close_to_tell": 1}}, "HISS against HSE06": {"on_each_member's_sign": {"agree": 2, "disagree": 0}, "on_each_pair's_order": {"agree": 0, "disagree": 0, "too_close_to_tell": 1}, "mean_difference": 0.13, "mean_absolute_difference_as_percent_of_the_mean_size": 11.5, "mean_absolute_difference_in_changes_between_members_as_percent_of_their_mean_size": 166.7}, "r²SCAN against HSE06": {"on_each_member's_sign": {"agree": 2, "disagree": 0}, "on_each_pair's_order": {"agree": 1, "disagree": 0}, "mean_difference": -0.02, "mean_absolute_difference_as_percent_of_the_mean_size": 1.8, "mean_absolute_difference_in_changes_between_members_as_percent_of_their_mean_size": 33.3}, "r²SCAN+rVV10 against HSE06": {"on_each_member's_sign": {"agree": 2, "disagree": 0}, "on_each_pair's_order": {"agree": 1, "disagree": 0}, "mean_difference": -0.05, "mean_absolute_difference_as_percent_of_the_mean_size": 4.4, "mean_absolute_difference_in_changes_between_members_as_percent_of_their_mean_size": 33.3}, "RPBE against HSE06": {"on_each_member's_sign": {"agree": 2, "disagree": 0}, "on_each_pair's_order": {"agree": 1, "disagree": 0}, "mean_difference": -0.115, "mean_absolute_difference_as_percent_of_the_mean_size": 10.2, "mean_absolute_difference_in_changes_between_members_as_percent_of_their_mean_size": 216.7}}}, {"quantity": "the reverse barrier, in eV", "methods_and_checks": [{"for": ["F"], "about": "Plane-wave PAW DFT, with waves that fade out about a cutoff of 510 eV and end at 561, the one k-point (¼, ¼, ¼) and 0.01 eV of Gaussian smearing. A learned potential proposed each route, and r²SCAN and HSE06 each relaxed its ends and its elastic band, unless a member's note says otherwise. The other hybrids are single points on HSE06's path, and the other functionals on r²SCAN's. Each member has its own lowest route, so the partner atoms can differ, as well as what the series changes. A route has a start and an end. Each is this route's own local minimum, with the reactants or the products side by side, and their lowest form can lie well under it. A site alone was relaxed once from the clean stack's structure, with no search for lower forms. Against 10 measured activation energies of H₂'s reaction with dangling bonds and of the H's loss, with zero-point terms, HSE06 was 0.35 eV off on average (16% of their size). That missed our marks, but beat predicting no change between like cases. The others' mean misses were: HISS 0.36 eV (17%), r²SCAN 0.39 eV (18%). At the Si and Ge of a channel, its barriers counted from H₂ in the gas were on average 0.33 eV too low (21%), and its energies to free an H atom 0.48 eV too high (18%). Some of the measured barriers count from H₂ dissolved in the oxide, which could move that first error by 0.1 eV (6%) either way. Those are all in Si, SiGe, SiC or SiO₂, and no other material's, passivant's or step's energy was checked."}, {"for": ["H"], "about": "Plane-wave PAW DFT, with waves that fade out about a cutoff of 510 eV and end at 561, the one k-point (¼, ¼, ¼) and 0.01 eV of Gaussian smearing. A learned potential proposed each route, and r²SCAN and HSE06 each relaxed its ends and its elastic band, unless a member's note says otherwise. The other hybrids are single points on HSE06's path, and the other functionals on r²SCAN's. Each member has its own lowest route, so the partner atoms can differ, as well as what the series changes. A route has a start and an end. Each is this route's own local minimum, with the reactants or the products side by side, and their lowest form can lie well under it. Against 10 measured activation energies of H₂'s reaction with dangling bonds and of the H's loss, with zero-point terms, HSE06 was 0.35 eV off on average (16% of their size). That missed our marks, but beat predicting no change between like cases. The others' mean misses were: HISS 0.36 eV (17%), r²SCAN 0.39 eV (18%). At the Si and Ge of a channel, its barriers counted from H₂ in the gas were on average 0.33 eV too low (21%), and its energies to free an H atom 0.48 eV too high (18%). Some of the measured barriers count from H₂ dissolved in the oxide, which could move that first error by 0.1 eV (6%) either way. Those are all in Si, SiGe, SiC or SiO₂, and no other material's, passivant's or step's energy was checked."}], "members": [{"member": "F", "note": "In HSE06 and r²SCAN the program warned that an end may lie above its minimum, which would make the barrier from it too low. In HSE06 the path passes a well of at least 0.21 eV, so it is more than one step, and only one of its tops was climbed. In HSE06 the path dips at least 0.06 eV under its start on that side of the top, so the barrier from that dip is higher. In r²SCAN another route's start, with the reactants placed otherwise, lies 0.08 eV under this one's, so the barrier from there is that much higher.", "HSE06": 0.4, "HISS": 0.45, "r²SCAN": 0.41, "r²SCAN+rVV10": 0.41, "RPBE": 0.36}, {"member": "H", "HSE06": 1.45, "HISS": 1.63, "r²SCAN": 1.5, "r²SCAN+rVV10": 1.49, "RPBE": 1.38}], "agreement": {"margin": 0.05, "all methods": {"on_each_member's_sign": {"agree": 2, "disagree": 0}, "on_each_pair's_order": {"agree": 1, "disagree": 0}}, "HISS against HSE06": {"on_each_member's_sign": {"agree": 2, "disagree": 0}, "on_each_pair's_order": {"agree": 1, "disagree": 0}, "mean_difference": 0.115, "mean_absolute_difference_as_percent_of_the_mean_size": 12.4, "mean_absolute_difference_in_changes_between_members_as_percent_of_their_mean_size": 12.4}, "r²SCAN against HSE06": {"on_each_member's_sign": {"agree": 2, "disagree": 0}, "on_each_pair's_order": {"agree": 1, "disagree": 0}, "mean_difference": 0.03, "mean_absolute_difference_as_percent_of_the_mean_size": 3.2, "mean_absolute_difference_in_changes_between_members_as_percent_of_their_mean_size": 3.8}, "r²SCAN+rVV10 against HSE06": {"on_each_member's_sign": {"agree": 2, "disagree": 0}, "on_each_pair's_order": {"agree": 1, "disagree": 0}, "mean_difference": 0.025, "mean_absolute_difference_as_percent_of_the_mean_size": 2.7, "mean_absolute_difference_in_changes_between_members_as_percent_of_their_mean_size": 2.9}, "RPBE against HSE06": {"on_each_member's_sign": {"agree": 2, "disagree": 0}, "on_each_pair's_order": {"agree": 1, "disagree": 0}, "mean_difference": -0.055, "mean_absolute_difference_as_percent_of_the_mean_size": 5.9, "mean_absolute_difference_in_changes_between_members_as_percent_of_their_mean_size": 2.9}}}, {"quantity": "the reaction energy, in eV", "methods_and_checks": [{"for": ["F"], "about": "Plane-wave PAW DFT, with waves that fade out about a cutoff of 510 eV and end at 561, the one k-point (¼, ¼, ¼) and 0.01 eV of Gaussian smearing. A learned potential proposed each route, and r²SCAN and HSE06 each relaxed its ends and its elastic band, unless a member's note says otherwise. The other hybrids are single points on HSE06's path, and the other functionals on r²SCAN's. Each member has its own lowest route, so the partner atoms can differ, as well as what the series changes. A route has a start and an end. Each is this route's own local minimum, with the reactants or the products side by side, and their lowest form can lie well under it. A site alone was relaxed once from the clean stack's structure, with no search for lower forms. Against 10 measured activation energies of H₂'s reaction with dangling bonds and of the H's loss, with zero-point terms, HSE06 was 0.35 eV off on average (16% of their size). That missed our marks, but beat predicting no change between like cases. The others' mean misses were: HISS 0.36 eV (17%), r²SCAN 0.39 eV (18%). At the Si and Ge of a channel, its barriers counted from H₂ in the gas were on average 0.33 eV too low (21%), and its energies to free an H atom 0.48 eV too high (18%). Some of the measured barriers count from H₂ dissolved in the oxide, which could move that first error by 0.1 eV (6%) either way. Those are all in Si, SiGe, SiC or SiO₂, and no other material's, passivant's or step's energy was checked."}, {"for": ["H"], "about": "Plane-wave PAW DFT, with waves that fade out about a cutoff of 510 eV and end at 561, the one k-point (¼, ¼, ¼) and 0.01 eV of Gaussian smearing. A learned potential proposed each route, and r²SCAN and HSE06 each relaxed its ends and its elastic band, unless a member's note says otherwise. The other hybrids are single points on HSE06's path, and the other functionals on r²SCAN's. Each member has its own lowest route, so the partner atoms can differ, as well as what the series changes. A route has a start and an end. Each is this route's own local minimum, with the reactants or the products side by side, and their lowest form can lie well under it. Against 10 measured activation energies of H₂'s reaction with dangling bonds and of the H's loss, with zero-point terms, HSE06 was 0.35 eV off on average (16% of their size). That missed our marks, but beat predicting no change between like cases. The others' mean misses were: HISS 0.36 eV (17%), r²SCAN 0.39 eV (18%). At the Si and Ge of a channel, its barriers counted from H₂ in the gas were on average 0.33 eV too low (21%), and its energies to free an H atom 0.48 eV too high (18%). Some of the measured barriers count from H₂ dissolved in the oxide, which could move that first error by 0.1 eV (6%) either way. Those are all in Si, SiGe, SiC or SiO₂, and no other material's, passivant's or step's energy was checked."}], "members": [{"member": "F", "note": "In HSE06 and r²SCAN the program warned that an end may lie above its minimum, which would make the barrier from it too low. In HSE06 the path passes a well of at least 0.21 eV, so it is more than one step, and only one of its tops was climbed. In HSE06 the path dips at least 0.06 eV under its start on that side of the top, so the barrier from that dip is higher. In r²SCAN another route's start, with the reactants placed otherwise, lies 0.08 eV under this one's, so the barrier from there is that much higher.", "HSE06": 0.76, "HISS": 0.79, "r²SCAN": 0.74, "r²SCAN+rVV10": 0.71, "RPBE": 0.75}, {"member": "H", "HSE06": -0.35, "HISS": -0.35, "r²SCAN": -0.43, "r²SCAN+rVV10": -0.45, "RPBE": -0.46}], "agreement": {"margin": 0.05, "all methods": {"on_each_member's_sign": {"agree": 2, "disagree": 0}, "on_each_pair's_order": {"agree": 1, "disagree": 0}}, "HISS against HSE06": {"on_each_member's_sign": {"agree": 2, "disagree": 0}, "on_each_pair's_order": {"agree": 1, "disagree": 0}, "mean_difference": 0.015, "mean_absolute_difference_as_percent_of_the_mean_size": 2.7, "mean_absolute_difference_in_changes_between_members_as_percent_of_their_mean_size": 2.7}, "r²SCAN against HSE06": {"on_each_member's_sign": {"agree": 2, "disagree": 0}, "on_each_pair's_order": {"agree": 1, "disagree": 0}, "mean_difference": -0.05, "mean_absolute_difference_as_percent_of_the_mean_size": 9.0, "mean_absolute_difference_in_changes_between_members_as_percent_of_their_mean_size": 5.4}, "r²SCAN+rVV10 against HSE06": {"on_each_member's_sign": {"agree": 2, "disagree": 0}, "on_each_pair's_order": {"agree": 1, "disagree": 0}, "mean_difference": -0.075, "mean_absolute_difference_as_percent_of_the_mean_size": 13.5, "mean_absolute_difference_in_changes_between_members_as_percent_of_their_mean_size": 4.5}, "RPBE against HSE06": {"on_each_member's_sign": {"agree": 2, "disagree": 0}, "on_each_pair's_order": {"agree": 1, "disagree": 0}, "mean_difference": -0.06, "mean_absolute_difference_as_percent_of_the_mean_size": 10.8, "mean_absolute_difference_in_changes_between_members_as_percent_of_their_mean_size": 9.0}}}, {"quantity": "the top's height over the separated reactants, with the site neutral, any molecule in the gas and any carrier at the band edge of 4H-SiC, in eV", "methods_and_checks": [{"for": ["F"], "about": "Plane-wave PAW DFT, with waves that fade out about a cutoff of 510 eV and end at 561, the one k-point (¼, ¼, ¼) and 0.01 eV of Gaussian smearing. A learned potential proposed each route, and r²SCAN and HSE06 each relaxed its ends and its elastic band, unless a member's note says otherwise. The other hybrids are single points on HSE06's path, and the other functionals on r²SCAN's. Each member has its own lowest route, so the partner atoms can differ, as well as what the series changes. A route has a start and an end. Each is this route's own local minimum, with the reactants or the products side by side, and their lowest form can lie well under it. A site alone was relaxed once from the clean stack's structure, with no search for lower forms. Against 10 measured activation energies of H₂'s reaction with dangling bonds and of the H's loss, with zero-point terms, HSE06 was 0.35 eV off on average (16% of their size). That missed our marks, but beat predicting no change between like cases. The others' mean misses were: HISS 0.36 eV (17%), r²SCAN 0.39 eV (18%). At the Si and Ge of a channel, its barriers counted from H₂ in the gas were on average 0.33 eV too low (21%), and its energies to free an H atom 0.48 eV too high (18%). Some of the measured barriers count from H₂ dissolved in the oxide, which could move that first error by 0.1 eV (6%) either way. Those are all in Si, SiGe, SiC or SiO₂, and no other material's, passivant's or step's energy was checked."}, {"for": ["H"], "about": "Plane-wave PAW DFT, with waves that fade out about a cutoff of 510 eV and end at 561, the one k-point (¼, ¼, ¼) and 0.01 eV of Gaussian smearing. A learned potential proposed each route, and r²SCAN and HSE06 each relaxed its ends and its elastic band, unless a member's note says otherwise. The other hybrids are single points on HSE06's path, and the other functionals on r²SCAN's. Each member has its own lowest route, so the partner atoms can differ, as well as what the series changes. A route has a start and an end. Each is this route's own local minimum, with the reactants or the products side by side, and their lowest form can lie well under it. Against 10 measured activation energies of H₂'s reaction with dangling bonds and of the H's loss, with zero-point terms, HSE06 was 0.35 eV off on average (16% of their size). That missed our marks, but beat predicting no change between like cases. The others' mean misses were: HISS 0.36 eV (17%), r²SCAN 0.39 eV (18%). At the Si and Ge of a channel, its barriers counted from H₂ in the gas were on average 0.33 eV too low (21%), and its energies to free an H atom 0.48 eV too high (18%). Some of the measured barriers count from H₂ dissolved in the oxide, which could move that first error by 0.1 eV (6%) either way. Those are all in Si, SiGe, SiC or SiO₂, and no other material's, passivant's or step's energy was checked."}], "members": [{"member": "F", "note": "In HSE06 and r²SCAN the program warned that an end may lie above its minimum, which would make the barrier from it too low. In HSE06 the path passes a well of at least 0.21 eV, so it is more than one step, and only one of its tops was climbed. In HSE06 the path dips at least 0.06 eV under its start on that side of the top, so the barrier from that dip is higher. In r²SCAN another route's start, with the reactants placed otherwise, lies 0.08 eV under this one's, so the barrier from there is that much higher.", "HSE06": 1.74, "HISS": 1.73, "r²SCAN": 1.5, "r²SCAN+rVV10": 1.24, "RPBE": 2.28}, {"member": "H", "HSE06": 1.65, "HISS": 1.71, "r²SCAN": 1.4, "r²SCAN+rVV10": 1.16, "RPBE": 2.08}], "agreement": {"margin": 0.05, "all methods": {"on_each_member's_sign": {"agree": 2, "disagree": 0}, "on_each_pair's_order": {"agree": 0, "disagree": 0, "too_close_to_tell": 1}}, "HISS against HSE06": {"on_each_member's_sign": {"agree": 2, "disagree": 0}, "on_each_pair's_order": {"agree": 0, "disagree": 0, "too_close_to_tell": 1}, "mean_difference": 0.025, "mean_absolute_difference_as_percent_of_the_mean_size": 2.1, "mean_absolute_difference_in_changes_between_members_as_percent_of_their_mean_size": 77.8}, "r²SCAN against HSE06": {"on_each_member's_sign": {"agree": 2, "disagree": 0}, "on_each_pair's_order": {"agree": 1, "disagree": 0}, "mean_difference": -0.245, "mean_absolute_difference_as_percent_of_the_mean_size": 14.5, "mean_absolute_difference_in_changes_between_members_as_percent_of_their_mean_size": 11.1}, "r²SCAN+rVV10 against HSE06": {"on_each_member's_sign": {"agree": 2, "disagree": 0}, "on_each_pair's_order": {"agree": 1, "disagree": 0}, "mean_difference": -0.495, "mean_absolute_difference_as_percent_of_the_mean_size": 29.2, "mean_absolute_difference_in_changes_between_members_as_percent_of_their_mean_size": 11.1}, "RPBE against HSE06": {"on_each_member's_sign": {"agree": 2, "disagree": 0}, "on_each_pair's_order": {"agree": 1, "disagree": 0}, "mean_difference": 0.485, "mean_absolute_difference_as_percent_of_the_mean_size": 28.6, "mean_absolute_difference_in_changes_between_members_as_percent_of_their_mean_size": 122.2}}}]}